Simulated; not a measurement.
{"property": "migration barrier of a dopant or an impurity", "host": "InP", "host_structure": "zinc-blende", "guest": "W", "defect": "interstitial W", "charge": 4, "unpaired_electrons": 2, "choice_of_charge": "A rough first look in r²SCAN tried the charges +4, +3, +2, +1 and 0. This one was taken as the lowest of those over part of the gap. It needn't be the stable one at a given Fermi level.", "definition": "The highest point of the lowest path that was found on which the guest can travel without end in at least one direction, counted from the defect's lowest form (a form is a relaxed local minimum), at a fixed charge and spin. As for diffusion in equilibrium, the path needn't pass through that form, though a guest that starts there has to get out of it first. The guest may take a host atom's site while that atom stays beside it (within 3.3 Å for the lowest form, unless the path has a lower one, and about 4.7 Å on the way, or 0.3 Å more in the larger cell). It leaves out the energy to form the defect, and any trapping at others.", "method": "Plane-wave PAW DFT in our DFT code, on the host's r²SCAN lattice, with the supercell fixed and all atoms free. Forms were relaxed from many starts and joined by climbing-image elastic bands, in r²SCAN at 420 eV, in 64 sites with 2×2×2 k-points. The search then went on from its low forms and hops in 216 sites with one mean-value k-point. In all it took 155 relaxations and 105 bands in r²SCAN. r²SCAN's barrier is from single points on the deciding structures, at 520 eV with 2×2×2 k-points. HSE06's adds to each of those the change from r²SCAN to HSE06 in the 64-site cell, where both relaxed the forms and the bands. HSE06 had no search of its own. The number of unpaired electrons was held, and a path on which it changes could be lower. A charged cell has a uniform background, and no correction, which would nearly cancel in a barrier. There is no zero-point, thermal, spin–orbit or added dispersion term.", "known_errors": "Against measured barriers of interstitials, r²SCAN missed 13 in covalent semiconductors, mostly silicon, by 0.11 eV on average (at worst 0.75 too low); 5 of H, Li and He in TiO₂, SnO₂ and In₂O₃ by 0.42 eV on average (at worst 1.15 too low); and 10 loosely measured ones, most in nitrides, by 0.43 eV on average (at worst 1.15 too low). HSE06 did about as well. None was of a halogen or in HfO₂, ZrO₂ or Al₂O₃, and a measured barrier can include trapping or be along a harder direction. The search can miss a lower form or path. A second one, with other random starts and twice the effort, moved 3 of 97 barriers by over 0.1 eV. VASP, on the same structures, came within 0.02 eV of 18 r²SCAN barriers of closed-shell defects in hosts with a gap, on average, and 0.11 at worst.", "migration_barrier_eV": {"r2SCAN": null, "HSE06": null}, "why_null": {"r2SCAN": "In r²SCAN, at the saddle, holes have spread into the host's valence band, so the defect doesn't hold this charge there.", "HSE06": "In r²SCAN, at the saddle, holes have spread into the host's valence band, so the defect doesn't hold this charge there."}, "path": {"about": "Structures and energies here are r²SCAN's as relaxed, before the final single points, and energies count from form A. A letter stands for all of a form's copies by symmetry, and a hop may be taken either way. Up to five of the lowest forms are listed, with those on the path. Other atoms than those named may lie well off their sites.", "forms": {"A": {"r2SCAN_energy_eV": 0.0, "is": "W between the sites. Nearest to the guest are 4 P at 2.41 to 2.42 Å."}, "B": {"r2SCAN_energy_eV": 0.35, "is": "W on a site of In, with a displaced In atom 3.0 Å from it. Nearest to the guest are 4 P at 2.35 to 2.41 Å."}, "C": {"r2SCAN_energy_eV": 1.07, "is": "W between the sites. Nearest to the guest are 6 P at 2.76 to 2.79 Å and 4 In at 2.90 to 2.92 Å."}}, "hops": [{"hop": 1, "between": ["A", "C"], "largest_moves": "W by 2.6 Å", "r2SCAN_energies_along_it_eV": [0.0, 0.44, 1.23, 1.56, 1.38, 1.14, 1.07], "is_the_highest": true, "its_moments_or_occupations_change_on_the_way": true}], "a_sequence_of_hops_that_repeats": [1, 1], "at_the_highest_saddle": "Nearest to the guest are 3 P at 2.40 to 2.41 Å and 3 In at 2.87 Å."}, "other_spins_with_energies_over_this_lowest_form": [{"unpaired_electrons": 0, "is_a_closed_shell": true, "lowest_form_eV": {"r2SCAN_in_the_smaller_cell": 0.26}, "top_of_its_path_eV": {"r2SCAN_in_the_smaller_cell": 2.05}}], "r2SCAN_as_relaxed_by_sites_in_the_supercell_eV": {"64": 1.52, "216": 1.56, "64, for the larger cell's form and saddle": 1.52}, "structures": {"about": "The cells are the host's r²SCAN ones. The atoms are those within 4.5 Å of the guest, in Å from it, as r²SCAN relaxed them. The saddle needn't lie beside the lowest form.", "space_group": "F-43m (216)", "conventional_cell_ang": [[5.907, 0.0, 0.0], [0.0, 5.907, 0.0], [0.0, 0.0, 5.907]], "supercell_ang": [[0.0, -17.722, 0.0], [-17.722, 0.0, 0.0], [0.0, 0.0, -17.722]], "lowest_form": ["W 0.00 0.00 0.00", "P -1.40 -1.38 1.39", "P 1.39 -1.38 -1.40", "P 1.39 1.40 1.39", "P -1.39 1.40 -1.39", "In 0.00 -3.18 0.00", "In 0.00 0.01 3.18", "In 3.18 0.01 0.00", "In -3.19 0.01 -0.01", "In -0.01 0.01 -3.19", "In -0.01 3.20 -0.01"], "highest_saddle": ["W 0.00 0.00 0.00", "P 2.31 -0.45 -0.47", "P -0.47 -0.45 2.31", "P -0.47 2.31 -0.47", "In 1.09 -2.42 1.09", "In -2.43 1.09 1.07", "In 1.07 1.09 -2.43", "In -1.97 -1.94 -1.97", "P -0.52 -3.51 -0.52", "P -3.54 -0.51 -0.53", "P -0.53 -0.51 -3.54", "In 3.94 1.02 1.01", "In 1.01 1.02 3.94", "In 1.01 3.95 1.01", "P 2.47 2.49 2.47"]}, "warnings_in_any_run_including_those_set_aside": {"cutoff_below_recommended": "The cutoff of 420 eV is below the recommended 500 eV.", "changed_orbitals": "An atom's p, d or f electrons moved to other orbitals or atoms between two SCF runs.", "neb_electronic_states": "The barrier may be based on energies from two different electronic states.", "neb_end_point": "The last end point is at least 0.134 eV higher than another geometry on the same side of the energy maximum, so the barrier from this end point is underestimated.", "gap_may_close": "At the last end point: The band gap may be spurious or overestimated because this calculation uses exact exchange with too few k-points."}, "run_times": ["a first look at one charge, with several r²SCAN relaxations side by side, in our DFT code (65 atoms): 1,086 s on 16 vCPUs (AMD EPYC).", "a stretch of the search, which is many r²SCAN relaxations and elastic bands, in our DFT code, 15 runs (65 atoms): 1,754 to 7,301 s each on 16 vCPUs (AMD EPYC).", "r²SCAN single point, in our DFT code, 6 runs (65 atoms): 30 to 55 s each on 16 vCPUs (AMD EPYC).", "a stretch of the search, which is many r²SCAN relaxations and elastic bands, in our DFT code (217 atoms): 7,008 s on 32 vCPUs (Intel Xeon).", "r²SCAN single point, at the higher cutoff and on the finer mesh, in our DFT code, 2 runs (217 atoms): 353 to 460 s each on 32 vCPUs (AMD EPYC, Intel Xeon).", "relaxations in r²SCAN and then in HSE06, in our DFT code (65 atoms): 1,136 s on 16 vCPUs (Intel Xeon).", "elastic bands in r²SCAN and then in HSE06, with their ends' relaxations, in our DFT code, 2 runs (65 atoms): 1,543 to 4,593 s each on 32 vCPUs (AMD EPYC, Intel Xeon).", "HSE06 single point, in our DFT code (65 atoms): 607 s on 16 vCPUs (Intel Xeon)."]}